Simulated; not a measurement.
{"material": "amorphous Sr₀.₆La₀.₄O₀.₈₇N₀.₂₂ on GaN", "family": "amorphous insulators on GaN and silicon carbide", "design": {"channel": "GaN", "host": "Sr", "guest": "La", "share": 0.4, "nitrogen": 0.2}, "what": "one cell of amorphous Sr₀.₆La₀.₄O₀.₈₇N₀.₂₂", "formula": "La18Sr27N10O39", "method": "Quenched from the melt with the learned potential PET-MAD, which also gave the vibrations, and relaxed with its cell in r²SCAN (our DFT code). The gap with vibrations is from one snapshot, so its difference from the gap at rest is noisy. A gap is at Γ. It passes over one filled level for every 20 anions, and up to as many empty ones that are spread over fewer than ten atoms. The optical permittivity is from r²SCAN in VASP.", "check_against_measurements": {"summary": "Barriers for holes were compared with 18 photoemission values from three groups, mostly of simple oxides on GaN. A change of insulator within one group's values was 0.63 eV off, against 1.03 eV for predicting no change, but among the metal oxides alone it was hardly better than predicting no change. Barriers for electrons failed the same check (1.6 eV off, no better than no change), and oxynitrides, the interface's own dipole and the other properties are unchecked.", "properties": {"barrier for holes": {"bar": "missed, with an error in a change of 0.63 eV, where 0.5 was allowed and predicting no change gives 1.03", "least_change_taken_as_resolved": "0.65 eV"}}, "failed": {"barrier for electrons": "an error in a change of 1.63 eV, against a bar of 0.50 and 1.60 for predicting no change"}}, "known_limit": "Against 12 measured cases on GaN and SiC, ten of this method's conduction edges were within about 0.8 eV, as often high as low. MgO's was about 3 eV too low, and that of an oxide of Al and Ti 1.5 eV too high. So a change in the barrier for electrons between insulators was no better than predicting none.", "caveats": ["By our own rule, a cell is partly crystallised if its cations' strongest Bragg peak is over half a perfect crystal's. Glassy ones have 0.15 to 0.4 of it, and some lie between.", "The hybrid's gaps of these glasses can miss those of real films by about 2 eV either way. Silica's is 9.9 eV against a measured 8.9 (Afanas'ev and Stesmans, 2000), and MgO's barriers on GaN are 2.3 eV for holes and 0.1 for electrons, against a measured 1.2 and 2.8 (Supardan and colleagues, 2019)."], "quench_ps": 13.8, "partly_crystallised": true, "density_g_cm3": 5.249, "optical_permittivity_zz": 4.396, "gap_ev": {"r2scan": 1.623, "hse06": 2.263, "dielectric_dependent_pbe0": 2.834, "dielectric_dependent_pbe0_with_vibrations": 2.85}, "cations": {"La": {"anions_around": 5.611, "median_bond_angstrom": 2.484}, "Sr": {"anions_around": 5.704, "median_bond_angstrom": 2.591}}, "largest_force_left_ev_angstrom": 0.348, "structure_from_learned_potential": {"lattice_angstrom": [[12.398, 0.0, 0.0], [0.0, 12.398, 0.0], [0.0, 0.0, 12.398]], "sites_fractional": [["La", 0.8753, 0.4704, 0.3021], ["Sr", 0.3728, 0.5207, 0.3461], ["Sr", 0.0787, 0.0764, 0.7813], ["La", 0.3576, 0.7217, 0.0864], ["Sr", 0.61, 0.3197, 0.8782], ["La", 0.9469, 0.007, 0.4967], ["Sr", 0.504, 0.8428, 0.632], ["Sr", 0.8187, 0.7525, 0.0134], ["O", 0.256, 0.3582, 0.4216], ["La", 0.0995, 0.2039, 0.0474], ["N", 0.722, 0.0589, 0.0977], ["O", 0.0078, 0.3545, 0.392], ["La", 0.3054, 0.8814, 0.8414], ["Sr", 0.3314, 0.1995, 0.852], ["N", 0.7296, 0.8553, 0.2474], ["O", 0.6388, 0.9699, 0.6318], ["O", 0.6922, 0.1534, 0.8145], ["Sr", 0.3439, 0.6424, 0.6124], ["N", 0.4492, 0.3368, 0.7632], ["Sr", 0.6802, 0.9421, 0.4388], ["La", 0.145, 0.3651, 0.2701], ["O", 0.9876, 0.5142, 0.8951], ["La", 0.073, 0.2537, 0.5391], ["O", 0.0038, 0.5802, 0.3498], ["O", 0.1409, 0.079, 0.4823], ["Sr", 0.3583, 0.4936, 0.8483], ["Sr", 0.3657, 0.3407, 0.0862], ["O", 0.2409, 0.4901, 0.6789], ["Sr", 0.9023, 0.7201, 0.453], ["Sr", 0.1658, 0.0048, 0.3063], ["O", 0.2321, 0.5256, 0.2004], ["La", 0.1493, 0.8159, 0.5442], ["O", 0.4575, 0.5094, 0.5286], ["La", 0.7698, 0.8414, 0.7227], ["O", 0.1986, 0.2118, 0.6911], ["O", 0.0022, 0.3873, 0.1311], ["Sr", 0.566, 0.7046, 0.8727], ["Sr", 0.3499, 0.0476, 0.1046], ["O", 0.4287, 0.8789, 0.003], ["Sr", 0.1263, 0.5208, 0.033], ["O", 0.6781, 0.8665, 0.9155], ["O", 0.2635, 0.8487, 0.2023], ["O", 0.4942, 0.3739, 0.2379], ["O", 0.1477, 0.895, 0.739], ["N", 0.7593, 0.5763, 0.4082], ["O", 0.9234, 0.9028, 0.0358], ["N", 0.0304, 0.6699, 0.6109], ["O", 0.4281, 0.1792, 0.5267], ["O", 0.4752, 0.6625, 0.2278], ["O", 0.7605, 0.5822, 0.1443], ["Sr", 0.8258, 0.0529, 0.9384], ["La", 0.8723, 0.9981, 0.206], ["O", 0.4673, 0.177, 0.0067], ["O", 0.4018, 0.7367, 0.7777], ["Sr", 0.3907, 0.8059, 0.368], ["O", 0.9852, 0.3868, 0.6408], ["O", 0.4764, 0.5647, 0.9947], ["Sr", 0.1071, 0.3824, 0.7919], ["Sr", 0.0633, 0.7168, 0.8075], ["Sr", 0.1369, 0.6963, 0.2804], ["O", 0.203, 0.0536, 0.946], ["N", 0.663, 0.6911, 0.6967], ["N", 0.2331, 0.6631, 0.4476], ["La", 0.1014, 0.5286, 0.524], ["Sr", 0.6083, 0.206, 0.1528], ["Sr", 0.5698, 0.141, 0.6578], ["O", 0.8243, 0.0591, 0.3817], ["O", 0.9594, 0.1318, 0.6368], ["O", 0.2604, 0.2175, 0.1962], ["O", 0.9599, 0.219, 0.903], ["N", 0.2225, 0.361, 0.9573], ["O", 0.7763, 0.41, 0.8278], ["O", 0.8357, 0.8727, 0.5468], ["La", 0.6035, 0.9297, 0.1348], ["La", 0.866, 0.3988, 0.9887], ["O", 0.8784, 0.7348, 0.8309], ["Sr", 0.4029, 0.2209, 0.3397], ["N", 0.0527, 0.0691, 0.1627], ["La", 0.5902, 0.5006, 0.1294], ["O", 0.4127, 0.0243, 0.7595], ["La", 0.3664, 0.3553, 0.6004], ["La", 0.6276, 0.5879, 0.5475], ["Sr", 0.1085, 0.907, 0.0506], ["La", 0.6621, 0.6906, 0.29], ["N", 0.3311, 0.8837, 0.5392], ["O", 0.0449, 0.8629, 0.3862], ["O", 0.5657, 0.7517, 0.4551], ["O", 0.4934, 0.0557, 0.2405], ["La", 0.3002, 0.0579, 0.5903], ["Sr", 0.5619, 0.0252, 0.8951], ["O", 0.6861, 0.3615, 0.0578], ["Sr", 0.8488, 0.2575, 0.7326], ["Sr", 0.8675, 0.557, 0.7379], ["O", 0.2042, 0.7317, 0.9692]]}, "structure_after_r2scan": {"lattice_angstrom": [[12.424, 0.607, 0.282], [0.607, 11.324, 0.097], [0.282, 0.097, 12.7]], "sites_fractional": [["La", 0.8737, 0.4235, 0.3116], ["Sr", 0.3673, 0.5238, 0.3523], ["Sr", 0.0721, 0.0609, 0.7809], ["La", 0.3545, 0.7001, 0.092], ["Sr", 0.5948, 0.3177, 0.8975], ["La", 0.8943, 0.0799, 0.443], ["Sr", 0.5348, 0.8466, 0.6437], ["Sr", 0.8621, 0.7672, 0.98], ["O", 0.231, 0.3699, 0.4316], ["La", 0.0937, 0.2262, 0.0381], ["N", 0.7262, 0.9811, 0.0762], ["O", 0.0033, 0.257, 0.3676], ["La", 0.3308, 0.8721, 0.8484], ["Sr", 0.3327, 0.2005, 0.8544], ["N", 0.7296, 0.8132, 0.2791], ["O", 0.6566, 0.9864, 0.6143], ["O", 0.7037, 0.1456, 0.8192], ["Sr", 0.3445, 0.6858, 0.5992], ["N", 0.45, 0.3448, 0.7566], ["Sr", 0.646, 0.9562, 0.4198], ["La", 0.139, 0.3932, 0.2744], ["O", 0.9632, 0.581, 0.898], ["La", 0.0826, 0.2534, 0.5409], ["O", 0.0126, 0.5444, 0.3547], ["O", 0.1703, 0.0755, 0.4723], ["Sr", 0.3434, 0.5283, 0.8479], ["Sr", 0.3551, 0.3492, 0.0847], ["O", 0.2185, 0.5366, 0.6899], ["Sr", 0.8795, 0.7209, 0.4371], ["Sr", 0.12, 0.0664, 0.2805], ["O", 0.2388, 0.5453, 0.1886], ["La", 0.1309, 0.871, 0.522], ["O", 0.4576, 0.5158, 0.5214], ["La", 0.8116, 0.8883, 0.6734], ["O", 0.1899, 0.22, 0.696], ["O", 0.9973, 0.4018, 0.1318], ["Sr", 0.6049, 0.6339, 0.8596], ["Sr", 0.354, 0.0334, 0.106], ["O", 0.4358, 0.8626, 0.0062], ["Sr", 0.1004, 0.562, 0.0377], ["O", 0.6771, 0.7266, 0.9979], ["O", 0.2532, 0.8604, 0.1887], ["O", 0.4774, 0.3453, 0.2441], ["O", 0.1894, 0.8945, 0.7176], ["N", 0.7602, 0.5342, 0.4397], ["O", 0.9908, 0.7668, 0.1211], ["N", 0.9977, 0.7245, 0.6108], ["O", 0.4373, 0.1899, 0.5298], ["O", 0.4756, 0.6504, 0.2317], ["O", 0.7564, 0.507, 0.1835], ["Sr", 0.8484, 0.0944, 0.9654], ["La", 0.8716, 0.9354, 0.2077], ["O", 0.4709, 0.1695, 0.0019], ["O", 0.4343, 0.7086, 0.7694], ["Sr", 0.3911, 0.8388, 0.3519], ["O", 0.9788, 0.4024, 0.6466], ["O", 0.4734, 0.5126, 0.0021], ["Sr", 0.0997, 0.3977, 0.7963], ["Sr", 0.0843, 0.737, 0.7863], ["Sr", 0.1163, 0.7264, 0.2722], ["O", 0.214, 0.0494, 0.937], ["N", 0.7088, 0.7166, 0.693], ["N", 0.2112, 0.6927, 0.4461], ["La", 0.1016, 0.5616, 0.5357], ["Sr", 0.6309, 0.154, 0.1804], ["Sr", 0.5721, 0.1626, 0.671], ["O", 0.7575, 0.1001, 0.3301], ["O", 0.9483, 0.1248, 0.6195], ["O", 0.2366, 0.2131, 0.1959], ["O", 0.9566, 0.2655, 0.8992], ["N", 0.2103, 0.3712, 0.9567], ["O", 0.7477, 0.4479, 0.8422], ["O", 0.8292, 0.9137, 0.4967], ["La", 0.6125, 0.8473, 0.1321], ["La", 0.846, 0.4287, 0.0038], ["O", 0.9564, 0.9093, 0.8649], ["Sr", 0.3851, 0.1951, 0.3491], ["N", 0.9952, 0.0655, 0.112], ["La", 0.5846, 0.4633, 0.1431], ["O", 0.442, 0.0154, 0.7662], ["La", 0.3616, 0.3739, 0.6054], ["La", 0.6322, 0.5716, 0.5748], ["Sr", 0.1051, 0.8994, 0.0298], ["La", 0.6524, 0.6489, 0.3205], ["N", 0.3548, 0.8872, 0.5315], ["O", 0.0157, 0.9127, 0.3588], ["O", 0.5714, 0.7372, 0.4734], ["O", 0.4822, 0.0138, 0.259], ["La", 0.3184, 0.0559, 0.6044], ["Sr", 0.5841, 0.0081, 0.9122], ["O", 0.7012, 0.3128, 0.0575], ["Sr", 0.846, 0.2732, 0.7392], ["Sr", 0.8697, 0.5744, 0.7287], ["O", 0.2302, 0.7145, 0.9466]]}, "run_times": ["r²SCAN and HSE06 on the channel's crystal in our DFT code (4 atoms): 11 s on 16 vCPUs (Intel Xeon).", "melt, quench and vibrations of the glass with PET-MAD, 6 runs (94 atoms): 2,348 to 2,632 s each on 4 vCPUs (AMD EPYC).", "r²SCAN relaxation of the glass in our DFT code, 6 runs (94 atoms): 159 to 2,312 s each on 16 vCPUs (AMD EPYC, Intel Xeon).", "levels of the glass in our DFT code, once with HSE06 and twice with dielectric-dependent PBE0, 6 runs (94 atoms): 285 to 1,768 s each on 16 vCPUs (AMD EPYC, Intel Xeon).", "melt and quench of the insulator on the channel with PET-MAD, 10 runs (281 atoms): 845 to 4,415 s each on 16 vCPUs (AMD EPYC, Intel Xeon).", "r²SCAN relaxation of the stack in our DFT code, 10 runs (371 atoms): 680 to 1,372 s each on 16 vCPUs (AMD EPYC, Intel Xeon)."]}